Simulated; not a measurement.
{"material": "amorphous Mo₇₈Hf₂₂", "family": "amorphous metals", "design": {"base": "Mo", "second": "Hf", "second_percent": 22, "third": null, "third_percent": 0, "fourth": null, "fourth_percent": 0}, "nominal_atomic_percent": {"Hf": 22.0, "Mo": 78.0}, "method": "One cell of this glass, which learned potentials quenched from the melt and DFT then relaxed. One cell's values scatter about the glass's. So fast a quench leaves more disorder than a real glass has, and the composition may really crystallise or unmix. VASP then calculated the cells in r²SCAN at one k-point, without spin. A cell counts as relaxed if no force is over 0.15 eV/Å. For the moduli, our DFT code relaxed the atoms of this cell further, to a tolerance of 0.01 eV/Å, in r²SCAN at one k-point, at VASP's volume and with spin treated as in VASP. No atom moved by more than 0.03 Å. Our DFT code then relaxed the atoms again under each of six strains, at ±1%. A cell gives no moduli if an atom then moves by over 0.15 Å. One k-point is coarse for a metal, so a finer mesh could move the moduli either way. The moduli are Voigt's averages, an upper bound. Neighbours are counted within the mean of their solid-angle shells, and their means are over the atoms. The mean bond length averages each kind of bond's median. The formation energy is from the elements' crystals and molecules, whose runs had their own cutoff and k-meshes, with no correction.", "check_against_measurements": {"summary": "Against measurements on amorphous metals, this method's mean error, and its root-mean-square error in a change, were: density 3% high and 9% (31 cases); Young's modulus 9% low and 17% (58 cases, and 2 with no value). Over amorphous materials of all sorts, they were 1% high and 2% for 50 bond lengths, and 1% high and 13% for 53 coordination numbers. No formation energy or thermal conductivity was compared. Magnetisations were compared almost only for alloys rich in Fe, Co and Ni. The spins start parallel, so a dilute alloy can keep a moment here and really be no ferromagnet, as Co₄₅Y₅₅ did, with 0.12 T. Moduli for which DFT relaxed the atoms under strain, as here, weren't compared with measurements. In those that were, a learned potential proposed how the atoms shift, which relaxes them less fully, and so gives stiffer values. So this record's method is probably further below measured moduli, on average, than that comparison shows.", "properties": {"density": {"bar": "missed, with an error in a change of 9%, against a bar of 5.5% and 80% for predicting no change", "least_change_taken_as_resolved": "10%"}, "Young's modulus": {"bar": "unchecked", "least_change_taken_as_resolved": "22%"}}}, "atoms_in_the_cell": {"Hf": 22, "Mo": 78}, "density_g_per_cm3": 10.914, "youngs_modulus_gpa": 106.835, "mean_coordination": 12.9, "mean_bond_length_angstrom": 2.942, "formation_energy_ev_per_atom": 0.224, "bulk_modulus_gpa": 194.345, "shear_modulus_gpa": 37.928, "failures": [], "structure_from_the_learned_potential": {"cubic_cell_side_angstrom": 12.012, "positions_angstrom": {"Hf": [[10.039, 5.85, 4.276], [6.538, 11.178, 0.464], [0.902, 7.507, 9.9], [1.274, 0.318, 0.054], [3.176, 3.411, 7.634], [3.962, 11.399, 10.684], [4.957, 5.006, 5.619], [10.36, 3.763, 9.547], [8.097, 7.869, 3.442], [0.242, 6.993, 6.344], [1.194, 10.504, 9.28], [10.392, 0.626, 1.972], [10.952, 0.722, 9.881], [8.542, 0.978, 5.092], [3.048, 5.532, 2.751], [2.358, 0.106, 3.557], [0.32, 10.037, 2.163], [5.937, 9.484, 2.642], [0.03, 4.804, 2.308], [10.271, 6.648, 8.738], [7.416, 1.744, 2.254], [10.943, 2.774, 4.862]], "Mo": [[1.429, 1.677, 5.714], [5.314, 7.35, 4.189], [8.53, 10.123, 10.461], [8.707, 0.099, 8.116], [3.936, 0.917, 6.071], [5.924, 9.231, 9.906], [0.152, 2.778, 7.552], [8.412, 11.019, 3.284], [3.584, 10.704, 1.671], [10.254, 9.711, 8.752], [11.758, 9.656, 6.824], [6.752, 9.661, 5.227], [7.382, 6.481, 6.039], [10.936, 5.359, 11.65], [3.241, 5.344, 9.859], [9.39, 7.956, 6.346], [4.132, 10.07, 4.969], [8.706, 5.765, 1.329], [9.152, 9.927, 1.271], [9.265, 10.43, 5.918], [10.435, 7.66, 1.765], [5.684, 6.516, 11.028], [2.029, 9.45, 11.849], [4.271, 1.111, 1.281], [0.776, 7.367, 0.884], [11.336, 10.048, 11.493], [8.076, 3.818, 5.258], [1.9, 11.292, 6.467], [11.512, 2.698, 0.254], [6.83, 4.18, 0.485], [1.39, 4.664, 5.273], [6.614, 11.854, 9.546], [0.632, 2.161, 2.918], [4.854, 1.419, 8.767], [5.149, 8.065, 6.925], [9.439, 2.409, 7.4], [7.844, 4.785, 7.964], [9.557, 3.554, 2.434], [6.312, 11.849, 6.495], [11.524, 11.67, 4.586], [10.01, 7.775, 11.218], [4.25, 4.391, 0.243], [4.357, 10.699, 7.892], [8.116, 5.469, 10.523], [3.172, 6.943, 0.061], [7.837, 7.652, 9.136], [8.754, 0.394, 11.493], [9.009, 2.964, 0.004], [11.264, 0.255, 7.066], [7.518, 8.111, 0.232], [5.784, 2.38, 4.811], [7.374, 9.682, 7.76], [3.561, 8.358, 9.629], [5.086, 3.356, 2.488], [2.883, 6.301, 7.536], [1.989, 0.97, 8.587], [3.1, 8.419, 2.508], [10.336, 4.797, 6.781], [4.748, 8.908, 0.172], [1.096, 2.924, 10.192], [5.523, 6.084, 8.448], [7.781, 2.432, 9.685], [1.406, 9.424, 4.696], [0.696, 5.051, 8.504], [6.634, 2.363, 7.25], [2.428, 8.872, 7.209], [3.396, 2.357, 10.772], [3.014, 2.969, 4.169], [5.628, 6.602, 1.732], [10.743, 8.878, 4.24], [0.703, 7.217, 3.507], [5.976, 1.838, 11.539], [5.59, 3.921, 9.719], [6.984, 5.029, 3.387], [1.541, 4.95, 11.749], [2.245, 2.832, 1.267], [2.953, 7.217, 5.15], [5.566, 0.106, 3.637]]}}, "structure_relaxed_by_dft": {"cubic_cell_side_angstrom": 12.019, "positions_angstrom": {"Hf": [[10.041, 5.856, 4.293], [6.531, 11.183, 0.499], [0.873, 7.489, 9.9], [1.251, 0.291, 0.008], [3.224, 3.371, 7.599], [3.947, 11.382, 10.693], [5.015, 5.003, 5.569], [10.42, 3.834, 9.575], [8.119, 7.945, 3.456], [0.301, 6.998, 6.315], [1.142, 10.494, 9.291], [10.369, 0.722, 2.008], [10.893, 0.736, 9.894], [8.582, 1.032, 5.072], [3.054, 5.499, 2.678], [2.319, 0.073, 3.571], [0.218, 10.074, 2.147], [5.872, 9.553, 2.695], [0.013, 4.773, 2.31], [10.269, 6.695, 8.702], [7.398, 1.803, 2.228], [10.996, 2.819, 4.891]], "Mo": [[1.457, 1.661, 5.725], [5.379, 7.35, 4.219], [8.487, 10.106, 10.485], [8.634, 0.116, 8.142], [3.896, 0.89, 6.089], [5.894, 9.215, 9.924], [0.222, 2.69, 7.606], [8.417, 11.093, 3.224], [3.56, 10.744, 1.65], [10.23, 9.729, 8.787], [11.764, 9.664, 6.798], [6.72, 9.704, 5.26], [7.437, 6.559, 6.066], [10.909, 5.405, 11.703], [3.175, 5.283, 9.835], [9.472, 8.021, 6.324], [4.173, 10.064, 5.074], [8.71, 5.753, 1.37], [9.128, 9.828, 1.314], [9.171, 10.502, 5.906], [10.474, 7.608, 1.769], [5.656, 6.496, 10.958], [1.968, 9.447, 11.852], [4.288, 1.146, 1.289], [0.797, 7.348, 0.915], [11.299, 10.102, 11.453], [8.137, 3.863, 5.38], [1.874, 11.26, 6.494], [11.522, 2.651, 0.248], [6.834, 4.172, 0.445], [1.481, 4.678, 5.202], [6.556, 11.826, 9.59], [0.726, 2.222, 2.954], [4.877, 1.421, 8.753], [5.183, 8.026, 6.939], [9.478, 2.421, 7.425], [7.921, 4.828, 8.029], [9.526, 3.566, 2.476], [6.337, 11.894, 6.465], [11.439, 11.716, 4.563], [9.963, 7.787, 11.219], [4.294, 4.443, 0.206], [4.348, 10.704, 7.871], [8.14, 5.482, 10.572], [3.175, 6.955, 0.059], [7.8, 7.643, 9.167], [8.722, 0.376, 11.504], [9.034, 2.989, 12.013], [11.173, 0.214, 6.998], [7.49, 8.068, 0.28], [5.838, 2.381, 4.814], [7.331, 9.671, 7.798], [3.51, 8.32, 9.668], [5.1, 3.451, 2.51], [2.908, 6.262, 7.491], [2.035, 0.965, 8.631], [3.047, 8.441, 2.554], [10.5, 4.804, 6.806], [4.743, 8.9, 0.192], [1.081, 2.883, 10.236], [5.509, 5.995, 8.383], [7.837, 2.462, 9.664], [1.395, 9.398, 4.643], [0.711, 5.05, 8.483], [6.653, 2.459, 7.237], [2.456, 8.846, 7.212], [3.4, 2.344, 10.777], [3.108, 2.916, 4.156], [5.682, 6.666, 1.727], [10.727, 8.908, 4.245], [0.678, 7.173, 3.494], [6.018, 1.798, 11.487], [5.578, 3.91, 9.724], [7.048, 5.032, 3.408], [1.516, 4.974, 11.786], [2.26, 2.822, 1.141], [3.003, 7.183, 5.096], [5.559, 0.156, 3.664]]}}, "run_times": ["tight r²SCAN relaxation in our DFT code, 6 runs (100 atoms): 32 to 46 s each on 16 vCPUs (AMD EPYC).", "r²SCAN relaxations in our DFT code at a strain of each sign, 31 runs (100 atoms): 76 to 210 s each on 16 vCPUs (AMD EPYC, Intel Xeon)."]}